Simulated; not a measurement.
{"formula": "Y5Si4", "space_group": "Pnma", "property": "surface energy and work function", "of": {"face": "(1 0 0)", "termination": "Si, with 2 Y at 0.38 Å beneath it as cut"}, "method": {"name": "r²SCAN on a slab", "program": "dft", "known_error": "In our r²SCAN tests on four faces of Fe and Ni, work functions were 0.25 to 1.0 eV too low, and Fe's mean surface energy matched measurement; other magnets' are untested."}, "notes": ["The slab was started in the crystal's magnetic order, and no other was tried at the face.", "The surface stress is rough: in our test on one face of a metal, it went from 0.8 to 1.9 N/m with the mesh and the thickness.", "The cut isn't flat, but goes round some atoms.", "The cut breaks 17.8 Y–Si (2.96 to 3.27 Å), 14.2 Y–Y (3.41 to 3.82 Å) and 3.6 Si–Si (2.46 to 2.49 Å) bonds per nm², besides 3.6 Y–Si (3.78 Å) contacts, for the two new faces together.", "The slab is bare and stoichiometric. A learned potential (PET-OMat) chose its cut and starting positions, from which r²SCAN relaxed it. A reconstruction may have been missed, and no other thickness was tried."], "caution": "The crystal's structure or ground state is in some doubt; see the notes after the results.", "structure": {"cell": {"a": 7.468, "b": 14.657, "c": 7.683}, "sites": [["Y", "4c", 0.1411, 0.25, 0.0099], ["Y", "8d", 0.0333, 0.598, 0.6835], ["Y", "8d", 0.1862, 0.622, 0.1788], ["Si", "4c", 0.0173, 0.25, 0.6012], ["Si", "4c", 0.2561, 0.25, 0.375], ["Si", "8d", 0.1406, 0.0416, 0.9743]], "relaxed_in": "r²SCAN", "starting_structure": "a calculated one from the Materials Project", "slab": {"atoms": 72, "thickness_A": 14.9, "surface_cell": {"a": 7.68, "b": 14.66, "gamma": 90.0}}}, "values": {"surface_energy_J_per_m2": 1.07, "work_function_eV": 3.2, "tensile_surface_stress_averaged_over_directions_N_per_m": 0.8, "outer_atoms_move_out_from_slab_middle_A": {"Si": -0.11}}, "ground_state": {"method": "r²SCAN", "program": "dft", "energy_above_hull_meV_per_atom": 12, "magnetic_order": "ferromagnetic", "kind_of_order_is_decided_in_this_method": false}, "notes_on_the_results": {"notes": ["The remaining notes are on the crystal's structure and ground state.", "The magnetic order is undecided, since the lowest states are too close to rank with confidence. DFT often gives a metal weak moments that the real one lacks, so this one's may not be real."]}, "run_times": {"this_property": ["The learned potential PET-OMat, first guess at the structure, which DFT may not use (36 atoms): 9 s on 4 vCPUs (AMD EPYC).", "The learned potential PET-OMat, screening and relaxations of candidate slabs, 4 runs: from 55 s (at most 96 atoms, 1 face) to 3.3 min (at most 177 atoms, 5 faces) on 16 vCPUs (AMD EPYC), summing to 8.0 min.", "r²SCAN relaxation in a fixed cell, 5 runs (spin-polarised, cell with vacuum): from 57 s (36 atoms, 25 k-points, 4 steps) to 4.8 min (72 atoms, 15 k-points, 5 steps) on 16 vCPUs (AMD EPYC), summing to 15 min.", "r²SCAN single point, 5 runs (spin-polarised): from 2.2 min (36 atoms, 64 k-points, cell with vacuum) to 4.8 min (72 atoms, 32 k-points, cell with vacuum) on 16 vCPUs (AMD EPYC), summing to 16 min.", "r²SCAN single point (72 atoms, 32 k-points, spin-polarised, cell with vacuum): 4.7 min on 32 vCPUs (AMD EPYC).", "Together these used 13 vCPU-hours.", "These runs were for 3 cuts of its faces together."]}}